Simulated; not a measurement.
{"formula": "Ni3Zn2Al8", "space_group": "Cmmm", "property": "plasma frequency and Fermi velocity", "method": {"name": "r²SCAN", "program": "The DFT code and BoltzTraP2 26.3.1", "known_error": "In our tests on 28 metals, its plasma frequencies missed the measured ones by 13% in the median and were mostly too high, most of all in the magnets Fe and FeSn, at 1.7 and 2.6 times the measured."}, "notes": ["BoltzTraP2 interpolated the bands from 469 irreducible k-points. The sums over the Fermi surface are at 300 K, without spin–orbit coupling. The plasma frequency is Drude's, unscreened. All electrons are taken to have one mean free path λ, which isn't calculated. Correlations that make electrons heavier are left out."], "values": {"plasma_frequency_eV": 5.46, "rms_fermi_velocity_1e5_m_per_s": 7.63, "resistivity_times_mean_free_path_1e-16_ohm_m2": 13.1, "lowest_plasma_frequency_eV": 5.1, "highest_plasma_frequency_eV": 5.97, "resistivity_times_mean_free_path_along_best_axis_1e-16_ohm_m2": 11.3, "resistivity_times_mean_free_path_along_worst_axis_1e-16_ohm_m2": 15.8}, "structure": {"cell": {"a": 8.089, "b": 11.753, "c": 4.065}, "sites": [["Ni", "2a", 0, 0, 0], ["Ni", "4h", 0.2461, 0, 0.5], ["Zn", "4i", 0, 0.2508, 0], ["Al", "4j", 0, 0.1228, 0.5], ["Al", "4j", 0, 0.3834, 0.5], ["Al", "8p", 0.2443, 0.3811, 0]], "relaxed_in": "r²SCAN", "starting_structure": "a calculated one from the Alexandria database"}, "ground_state": {"method": "r²SCAN", "program": "dft", "energy_above_hull_meV_per_atom": 60, "magnetic_order": "none"}, "notes_on_the_results": {"notes": ["The plasma frequency is 5.97 eV along c, 5.27 along a and 5.10 along b, with a root mean square of 5.46. On their own k-mesh, these sums have 0.29 states per eV and atom at the Fermi level.", "The resistivity times λ is 11.3 × 10⁻¹⁶ Ω m² along c, 13.0 along a and 15.8 along b, with a harmonic mean of 13.1."]}, "run_times": {"this_property": ["r²SCAN single point with band energies, 5 runs (13 atoms, 240 k-points): from 8 s (bands at 74 k-points) to 15 s (bands at 320 k-points) on 16 vCPUs (AMD EPYC), summing to 62 s.", "BoltzTraP2, band interpolation and Boltzmann transport, 3 runs (13 atoms, 7 bands): from 11 s (74 irreducible k-points) to 15 s (469 irreducible k-points) on 4 vCPUs (AMD EPYC), summing to 39 s.", "Together these used 19 vCPU-minutes."]}}